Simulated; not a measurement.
{"formula": "MgTi5Ga3", "space_group": "P6_3/mcm", "property": "orbital make-up of the electronic states", "method": {"name": "r²SCAN, with Löwdin's projections of the states", "program": "our DFT code", "known_error": "In our tests on 61 crystals, our DFT code and VASP agreed within 0.05 eV on a centre and 1 point on a share nine times in ten, but another choice of orbitals often changes a share by 10 to 60% of itself, and typically moves a centre by 0.1 eV, or by 0.3 for an early metal's d and 0.7 for a metal's p."}, "notes": ["Our DFT code projects the states on free atoms' orbitals, made orthogonal by Löwdin's method, and our own script averages over energy, so counts and shares are approximate.", "A shell's centre is the mean energy of the middle 80% of its filled states, over all its element's atoms, and its marks are the means around their 10% and 90% points. Its count includes its share of the bonds, so a formally empty shell has one too.", "Energies are from the Fermi level, and states are counted down to −17 eV. A shell may have gaps between its marks, so its centre is a mean and needn't be a level. Weight in a distant band can pull a mark far out, and the centre too.", "Densities of states are of both spins, and are converged to about 5%, except beside narrow peaks and in dips. Those at the Fermi level are averaged over about 0.1 eV, so beside a steep edge they take in its tail.", "The rest of the states lies in shells that aren't named, such as most elements' outer s, or in no orbital, as between the atoms. Most metals' empty p shells aren't projected on, so their neighbours' counts and shares take in part of that weight."], "caution": "The crystal's structure or ground state is in some doubt; see the notes after the results.", "values": {"filled_shells": {"Ti 3d": {"electrons_per_atom": 3.0, "centre_eV": -1.31, "lower_mark_eV": -4.0, "upper_mark_eV": -0.2}, "Ga 4s": {"electrons_per_atom": 1.2, "centre_eV": -6.81, "lower_mark_eV": -8.2, "upper_mark_eV": -4.2}, "Ga 4p": {"electrons_per_atom": 2.8, "centre_eV": -2.47, "lower_mark_eV": -4.9, "upper_mark_eV": -1.1}}, "states_at_the_fermi_level_per_eV_per_atom": 0.74, "mean_states_per_eV_per_atom_in_ranges_from_the_fermi_level": {"−1.5 to 0 eV": 0.85, "−0.3 to 0 eV": 0.88, "0 to 0.3 eV": 0.53, "0 to 1.5 eV": 0.92}, "shares_at_the_fermi_level_percent": {"Ti 3d": 87, "Ga 4p": 6, "the rest": 6}, "states_at_the_fermi_level_per_eV_per_atom_of_its_element": {"Ti 3d": 1.16, "Ga 4s": 0.009, "Ga 4p": 0.13}}, "structure": {"cell": {"a": 7.843, "c": 5.477}, "sites": [["Mg", "2b", 0, 0, 0], ["Ti", "4d", "1/3", "2/3", 0], ["Ti", "6g", 0.3285, 0, 0.25], ["Ga", "6g", 0.6561, 0, 0.25]], "relaxed_in": "r²SCAN", "starting_structure": "a calculated one from the Alexandria database"}, "ground_state": {"method": "r²SCAN", "program": "our DFT code", "energy_above_hull_meV_per_atom": 46, "magnetic_order": "antiferromagnetic", "kind_of_order_is_decided_in_this_method": false}, "notes_on_the_results": {"notes": ["Within 1.5 eV of the Fermi level the density of states, per eV and atom and averaged over about 0.1 eV, is highest (1.60) at +1.25 eV. Within 1.5 eV of the Fermi level it is lowest (0.38) at −0.85 eV.", "The remaining notes are on the crystal's structure and ground state.", "The magnetic order is undecided, since the lowest states are too close to rank with confidence. DFT often gives a metal weak moments that the real one lacks, so this one's may not be real."]}, "run_times": {"this_property": ["Our DFT code, r²SCAN single point with density of states (18 atoms, 252 k-points, 1,200-point k-mesh for the density of states, spin-polarised): 2.5 min on 16 vCPUs (AMD EPYC)."]}}